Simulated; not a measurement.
{"formula": "ZnSnSi4O10", "space_group": "P4/ncc", "property": "band gap", "method": {"name": "HSE06, without phonons or spin–orbit coupling, but for the values that name the coupling", "program": "dft", "known_error": "In our tests on crystals other than halides to which it gave 4 to 6 eV, HSE06 missed 14 measured band gaps by 0.4 eV on average, nearly always too narrow, and 28 edges of absorption by as much, either way."}, "notes": ["The change that spin–orbit coupling makes to the gap is from HSE06 made self-consistent with it.", "Coordinates of k are in the reciprocal axes of the conventional cell."], "structure": {"origin_choice": 2, "cell": {"a": 7.459, "c": 14.778}, "sites": [["Zn", "4b", 0.75, 0.25, 0], ["Sn", "4c", 0.25, 0.25, 0.1181], ["Si", "16g", 0.0133, 0.6109, 0.1468], ["O", "8f", 0.5762, 0.4238, 0.25], ["O", "16g", 0.0121, 0.1768, 0.8681], ["O", "16g", 0.0406, 0.6605, 0.425]], "relaxed_in": "r²SCAN", "starting_structure": "a calculated one from the Materials Project"}, "values": {"band_gap_eV": 4.18, "gap_type": "direct", "valence_top_at": "Γ", "conduction_bottom_at": "Γ", "least_direct_gap_eV": 4.18, "band_gap_with_spin_orbit_eV": 4.15, "least_direct_gap_with_spin_orbit_eV": 4.15}, "ground_state": {"method": "r²SCAN", "program": "dft", "energy_above_hull_meV_per_atom": 98, "band_gap_eV": 3.36, "band_gap_with_spin_orbit_eV": 3.33, "magnetic_order": "none"}, "notes_on_the_results": {"notes": ["The conduction bands are as low at a point near k = (0.2, 0, 0), to within 0.01 eV."]}, "run_times": {"this_property": ["HSE06 single point with band energies, 2 runs (64 atoms, 8 k-points): 27 s (bands at 1 k-point) and 62 s (bands at 4 k-points) on 32 vCPUs (Intel Xeon).", "HSE06+SOC single point with band energies (64 atoms, 8 k-points, bands at 1 k-point): 5.5 min on 32 vCPUs (Intel Xeon).", "Together these used 3.7 vCPU-hours."]}}